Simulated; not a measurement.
{"formula": "Sr3In(BO3)3", "space_group": "R-3", "property": "shifts of the vibrations at Γ with pressure", "method": {"name": "harmonic modes at Γ, from force constants by perturbation theory in r²SCAN, in cells with 2% less and more volume, with the shape and atoms relaxed", "program": "The DFT code, with our own scripts for the modes and their slopes", "known_error": "In our tests on 14 insulators without moments, half of 62 measured slopes, all under 10 cm⁻¹ per GPa, were met within 0.4, and nine in ten within 1.1."}, "notes": ["A Grüneisen parameter is −d ln ν/d ln V, and a slope is that times the frequency over the bulk modulus, both at zero pressure and 0 K.", "In our tests, two codes' Grüneisen parameters differed by up to 0.15 for lines above 170 cm⁻¹, and mostly by up to 0.4 for those from 90 to 150, and none under 90 was compared. For a line near 90 cm⁻¹ that pressure softens fast, they were −5.9 and −4.4.", "Polar modes are taken at their transverse frequencies.", "The remaining notes are on the crystal's structure and ground state.", "The gap in r²SCAN is typically 20 to 30% too narrow, by our tests."], "structure": {"cell": {"a": 12.188, "c": 9.195}, "sites": [["Sr", "18f", 0.0398, 0.4696, 0.3071], ["In", "3a", 0, 0, 0], ["In", "3b", 0, 0, 0.5], ["B", "18f", 0.0566, 0.1944, 0.2348], ["O", "18f", 0.0055, 0.2634, 0.1825], ["O", "18f", 0.0327, 0.8768, 0.1457], ["O", "18f", 0.0518, 0.1711, 0.383]], "relaxed_in": "r²SCAN", "starting_structure": "a calculated one from the Materials Cloud three-dimensional crystals database, as copied in the data set Massive Atomic Diversity"}, "values": {"highest_mode_slope_cm-1_per_GPa": 5.7, "highest_mode_gruneisen_parameter": 0.38, "least_gruneisen_parameter_of_modes_from_50_cm-1": -0.08, "modes": [{"frequency_cm-1": 96, "symmetry": "Eu", "allowed_in": "infrared", "gruneisen_parameter": 2.1, "slope_cm-1_per_GPa": 2.3, "kinetic_energy_and_motion": "Sr 75%, In 16%"}, {"frequency_cm-1": 96, "symmetry": "Ag", "allowed_in": "Raman", "gruneisen_parameter": 1.6, "slope_cm-1_per_GPa": 1.8, "kinetic_energy_and_motion": "Sr 97%"}, {"frequency_cm-1": 100, "symmetry": "Au", "allowed_in": "infrared", "gruneisen_parameter": 3.5, "slope_cm-1_per_GPa": 4.0, "kinetic_energy_and_motion": "Sr 81%"}, {"frequency_cm-1": 102, "symmetry": "Eg", "allowed_in": "Raman", "gruneisen_parameter": 2.7, "slope_cm-1_per_GPa": 3.1, "kinetic_energy_and_motion": "Sr 94%"}, {"frequency_cm-1": 107, "symmetry": "Ag", "allowed_in": "Raman", "gruneisen_parameter": 3.9, "slope_cm-1_per_GPa": 4.8, "kinetic_energy_and_motion": "Sr 69%, O 31%"}, {"frequency_cm-1": 117, "symmetry": "Eu", "allowed_in": "infrared", "gruneisen_parameter": 1.4, "slope_cm-1_per_GPa": 1.8, "kinetic_energy_and_motion": "Sr 43%, In 39%, O 17%"}, {"frequency_cm-1": 120, "symmetry": "Au", "allowed_in": "infrared", "gruneisen_parameter": 2.9, "slope_cm-1_per_GPa": 3.9, "kinetic_energy_and_motion": "Sr 40%, In 30%, O 27%"}, {"frequency_cm-1": 133, "symmetry": "Au", "allowed_in": "infrared", "gruneisen_parameter": 0.4, "slope_cm-1_per_GPa": 0.6, "kinetic_energy_and_motion": "In 48%, Sr 42%"}, {"frequency_cm-1": 133, "symmetry": "Eg", "allowed_in": "Raman", "gruneisen_parameter": 2.0, "slope_cm-1_per_GPa": 3.0, "kinetic_energy_and_motion": "Sr 89%"}, {"frequency_cm-1": 139, "symmetry": "Eu", "allowed_in": "infrared", "gruneisen_parameter": 1.4, "slope_cm-1_per_GPa": 2.3, "kinetic_energy_and_motion": "Sr 43%, In 35%, O 20%"}, {"frequency_cm-1": 139, "symmetry": "Ag", "allowed_in": "Raman", "gruneisen_parameter": 2.9, "slope_cm-1_per_GPa": 4.6, "kinetic_energy_and_motion": "O 75%, Sr 17%"}, {"frequency_cm-1": 152, "symmetry": "Au", "allowed_in": "infrared", "gruneisen_parameter": 2.6, "slope_cm-1_per_GPa": 4.5, "kinetic_energy_and_motion": "O 44%, In 29%, Sr 22%"}, {"frequency_cm-1": 156, "symmetry": "Ag", "allowed_in": "Raman", "gruneisen_parameter": 1.3, "slope_cm-1_per_GPa": 2.4, "kinetic_energy_and_motion": "Sr 93%"}, {"frequency_cm-1": 163, "symmetry": "Eg", "allowed_in": "Raman", "gruneisen_parameter": 1.3, "slope_cm-1_per_GPa": 2.5, "kinetic_energy_and_motion": "Sr 77%, O 21%"}, {"frequency_cm-1": 175, "symmetry": "Eu", "allowed_in": "infrared", "gruneisen_parameter": 2.56, "slope_cm-1_per_GPa": 5.1, "kinetic_energy_and_motion": "O 45%, Sr 31%, In 22%"}, {"frequency_cm-1": 188, "symmetry": "Eg", "allowed_in": "Raman", "gruneisen_parameter": 2.16, "slope_cm-1_per_GPa": 4.6, "kinetic_energy_and_motion": "O 78%, Sr 18%; turns BO₃ groups"}, {"frequency_cm-1": 189, "symmetry": "Ag", "allowed_in": "Raman", "gruneisen_parameter": 2.75, "slope_cm-1_per_GPa": 5.9, "kinetic_energy_and_motion": "O 80%"}, {"frequency_cm-1": 193, "symmetry": "Eu", "allowed_in": "infrared", "gruneisen_parameter": 0.91, "slope_cm-1_per_GPa": 2.0, "kinetic_energy_and_motion": "O 54%, Sr 25%"}, {"frequency_cm-1": 198, "symmetry": "Au", "allowed_in": "infrared", "gruneisen_parameter": 0.88, "slope_cm-1_per_GPa": 2.0, "kinetic_energy_and_motion": "Sr 46%, O 29%, In 23%"}, {"frequency_cm-1": 200, "symmetry": "Eg", "allowed_in": "Raman", "gruneisen_parameter": 1.45, "slope_cm-1_per_GPa": 3.3, "kinetic_energy_and_motion": "O 80%; shifts BO₃ groups"}, {"frequency_cm-1": 205, "symmetry": "Eu", "allowed_in": "infrared", "gruneisen_parameter": 2.37, "slope_cm-1_per_GPa": 5.5, "kinetic_energy_and_motion": "O 72%, Sr 21%"}, {"frequency_cm-1": 217, "symmetry": "Au", "allowed_in": "infrared", "gruneisen_parameter": 1.95, "slope_cm-1_per_GPa": 4.8, "kinetic_energy_and_motion": "O 84%"}, {"frequency_cm-1": 226, "symmetry": "Eu", "allowed_in": "infrared", "gruneisen_parameter": 1.59, "slope_cm-1_per_GPa": 4.1, "kinetic_energy_and_motion": "O 71%"}, {"frequency_cm-1": 229, "symmetry": "Eg", "allowed_in": "Raman", "gruneisen_parameter": 1.6, "slope_cm-1_per_GPa": 4.2, "kinetic_energy_and_motion": "O 83%"}, {"frequency_cm-1": 241, "symmetry": "Ag", "allowed_in": "Raman", "gruneisen_parameter": 1.97, "slope_cm-1_per_GPa": 5.4, "kinetic_energy_and_motion": "O 86%; turns BO₃ groups"}, {"frequency_cm-1": 246, "symmetry": "Au", "allowed_in": "infrared", "gruneisen_parameter": 1.89, "slope_cm-1_per_GPa": 5.3, "kinetic_energy_and_motion": "O 72%"}, {"frequency_cm-1": 258, "symmetry": "Au", "allowed_in": "infrared", "gruneisen_parameter": 1.47, "slope_cm-1_per_GPa": 4.3, "kinetic_energy_and_motion": "O 76%"}, {"frequency_cm-1": 265, "symmetry": "Ag", "allowed_in": "Raman", "gruneisen_parameter": 1.37, "slope_cm-1_per_GPa": 4.1, "kinetic_energy_and_motion": "O 82%; shifts BO₃ groups"}, {"frequency_cm-1": 272, "symmetry": "Eu", "allowed_in": "infrared", "gruneisen_parameter": 1.15, "slope_cm-1_per_GPa": 3.6, "kinetic_energy_and_motion": "O 73%; shifts BO₃ groups"}, {"frequency_cm-1": 272, "symmetry": "Eg", "allowed_in": "Raman", "gruneisen_parameter": 1.59, "slope_cm-1_per_GPa": 4.9, "kinetic_energy_and_motion": "O 85%; shifts BO₃ groups"}, {"frequency_cm-1": 293, "symmetry": "Eg", "allowed_in": "Raman", "gruneisen_parameter": 1.39, "slope_cm-1_per_GPa": 4.6, "kinetic_energy_and_motion": "O 87%"}, {"frequency_cm-1": 306, "symmetry": "Eg", "allowed_in": "Raman", "gruneisen_parameter": 1.74, "slope_cm-1_per_GPa": 6.1, "kinetic_energy_and_motion": "O 95%; turns BO₃ groups"}, {"frequency_cm-1": 342, "symmetry": "Eu", "allowed_in": "infrared", "gruneisen_parameter": 1.7, "slope_cm-1_per_GPa": 6.6, "kinetic_energy_and_motion": "O 83%; turns BO₃ groups"}, {"frequency_cm-1": 352, "symmetry": "Au", "allowed_in": "infrared", "gruneisen_parameter": 1.2, "slope_cm-1_per_GPa": 4.8, "kinetic_energy_and_motion": "O 83%"}, {"frequency_cm-1": 353, "symmetry": "Ag", "allowed_in": "Raman", "gruneisen_parameter": 0.96, "slope_cm-1_per_GPa": 3.9, "kinetic_energy_and_motion": "O 89%"}, {"frequency_cm-1": 355, "symmetry": "Eu", "allowed_in": "infrared", "gruneisen_parameter": 1.21, "slope_cm-1_per_GPa": 4.9, "kinetic_energy_and_motion": "O 78%, In 17%; stretches In–O"}, {"frequency_cm-1": 389, "symmetry": "Au", "allowed_in": "infrared", "gruneisen_parameter": 1.47, "slope_cm-1_per_GPa": 6.5, "kinetic_energy_and_motion": "O 87%; turns BO₃ groups"}, {"frequency_cm-1": 419, "symmetry": "Ag", "allowed_in": "Raman", "gruneisen_parameter": 1.19, "slope_cm-1_per_GPa": 5.7, "kinetic_energy_and_motion": "O 90%; turns BO₃ groups"}, {"frequency_cm-1": 575, "symmetry": "Eg", "allowed_in": "Raman", "gruneisen_parameter": 0.39, "slope_cm-1_per_GPa": 2.6, "kinetic_energy_and_motion": "O 90%; bends BO₃ groups"}, {"frequency_cm-1": 577, "symmetry": "Au", "allowed_in": "infrared", "gruneisen_parameter": 0.37, "slope_cm-1_per_GPa": 2.5, "kinetic_energy_and_motion": "O 91%; bends BO₃ groups"}, {"frequency_cm-1": 579, "symmetry": "Eu", "allowed_in": "infrared", "gruneisen_parameter": 0.41, "slope_cm-1_per_GPa": 2.7, "kinetic_energy_and_motion": "O 90%; bends BO₃ groups"}, {"frequency_cm-1": 585, "symmetry": "Ag", "allowed_in": "Raman", "gruneisen_parameter": 0.42, "slope_cm-1_per_GPa": 2.8, "kinetic_energy_and_motion": "O 91%; bends BO₃ groups"}, {"frequency_cm-1": 601, "symmetry": "Au", "allowed_in": "infrared", "gruneisen_parameter": 0.28, "slope_cm-1_per_GPa": 1.9, "kinetic_energy_and_motion": "O 90%; bends BO₃ groups"}, {"frequency_cm-1": 606, "symmetry": "Eg", "allowed_in": "Raman", "gruneisen_parameter": 0.3, "slope_cm-1_per_GPa": 2.1, "kinetic_energy_and_motion": "O 91%; bends BO₃ groups"}, {"frequency_cm-1": 606, "symmetry": "Ag", "allowed_in": "Raman", "gruneisen_parameter": 0.32, "slope_cm-1_per_GPa": 2.2, "kinetic_energy_and_motion": "O 88%; bends BO₃ groups"}, {"frequency_cm-1": 616, "symmetry": "Eu", "allowed_in": "infrared", "gruneisen_parameter": 0.31, "slope_cm-1_per_GPa": 2.1, "kinetic_energy_and_motion": "O 90%; bends BO₃ groups"}, {"frequency_cm-1": 750, "symmetry": "Eu", "allowed_in": "infrared", "gruneisen_parameter": -0.08, "slope_cm-1_per_GPa": -0.7, "kinetic_energy_and_motion": "B 79%, O 21%; bends BO₃ groups"}, {"frequency_cm-1": 756, "symmetry": "Au", "allowed_in": "infrared", "gruneisen_parameter": -0.04, "slope_cm-1_per_GPa": -0.4, "kinetic_energy_and_motion": "B 77%, O 22%; bends BO₃ groups"}, {"frequency_cm-1": 765, "symmetry": "Eg", "allowed_in": "Raman", "gruneisen_parameter": -0.02, "slope_cm-1_per_GPa": -0.2, "kinetic_energy_and_motion": "B 77%, O 23%; bends BO₃ groups"}, {"frequency_cm-1": 767, "symmetry": "Ag", "allowed_in": "Raman", "gruneisen_parameter": 0.0, "slope_cm-1_per_GPa": 0.0, "kinetic_energy_and_motion": "B 76%, O 24%; bends BO₃ groups"}, {"frequency_cm-1": 926, "symmetry": "Au", "allowed_in": "infrared", "gruneisen_parameter": 0.26, "slope_cm-1_per_GPa": 2.8, "kinetic_energy_and_motion": "O 98%; stretches B–O symmetrically"}, {"frequency_cm-1": 930, "symmetry": "Eg", "allowed_in": "Raman", "gruneisen_parameter": 0.29, "slope_cm-1_per_GPa": 3.1, "kinetic_energy_and_motion": "O 99%; stretches B–O symmetrically"}, {"frequency_cm-1": 934, "symmetry": "Eu", "allowed_in": "infrared", "gruneisen_parameter": 0.29, "slope_cm-1_per_GPa": 3.1, "kinetic_energy_and_motion": "O 99%; stretches B–O symmetrically"}, {"frequency_cm-1": 937, "symmetry": "Ag", "allowed_in": "Raman", "gruneisen_parameter": 0.27, "slope_cm-1_per_GPa": 2.9, "kinetic_energy_and_motion": "O 99%; stretches B–O symmetrically"}, {"frequency_cm-1": 1186, "symmetry": "Eg", "allowed_in": "Raman", "gruneisen_parameter": 0.39, "slope_cm-1_per_GPa": 5.3, "kinetic_energy_and_motion": "B 76%, O 24%; stretches B–O antisymmetrically"}, {"frequency_cm-1": 1200, "symmetry": "Au", "allowed_in": "infrared", "gruneisen_parameter": 0.38, "slope_cm-1_per_GPa": 5.2, "kinetic_energy_and_motion": "B 76%, O 24%; stretches B–O antisymmetrically"}, {"frequency_cm-1": 1225, "symmetry": "Eu", "allowed_in": "infrared", "gruneisen_parameter": 0.29, "slope_cm-1_per_GPa": 4.1, "kinetic_energy_and_motion": "B 73%, O 27%; stretches B–O antisymmetrically"}, {"frequency_cm-1": 1296, "symmetry": "Ag", "allowed_in": "Raman", "gruneisen_parameter": 0.22, "slope_cm-1_per_GPa": 3.3, "kinetic_energy_and_motion": "B 71%, O 29%; stretches B–O antisymmetrically"}, {"frequency_cm-1": 1298, "symmetry": "Eg", "allowed_in": "Raman", "gruneisen_parameter": 0.39, "slope_cm-1_per_GPa": 5.8, "kinetic_energy_and_motion": "B 73%, O 27%; stretches B–O antisymmetrically"}, {"frequency_cm-1": 1303, "symmetry": "Eu", "allowed_in": "infrared", "gruneisen_parameter": 0.48, "slope_cm-1_per_GPa": 7.1, "kinetic_energy_and_motion": "B 73%, O 27%; stretches B–O antisymmetrically"}, {"frequency_cm-1": 1315, "symmetry": "Ag", "allowed_in": "Raman", "gruneisen_parameter": 0.43, "slope_cm-1_per_GPa": 6.5, "kinetic_energy_and_motion": "B 72%, O 28%; stretches B–O antisymmetrically"}, {"frequency_cm-1": 1316, "symmetry": "Au", "allowed_in": "infrared", "gruneisen_parameter": 0.38, "slope_cm-1_per_GPa": 5.7, "kinetic_energy_and_motion": "B 73%, O 27%; stretches B–O antisymmetrically"}], "bulk_modulus_GPa": 88, "percent_change_of_axes_for_1_percent_of_volume": {"a": 0.4, "c": 0.19}}, "ground_state": {"method": "r²SCAN", "program": "dft", "energy_above_hull_meV_per_atom": 0, "magnetic_order": "none"}, "notes_on_the_results": {"notes": ["A separate calculation of its harmonic spectrum, by frozen waves, found no imaginary mode at its own wavevectors."]}, "run_times": {"this_property": ["r²SCAN relaxation in a fixed cell, 5 runs (32 atoms, 100 k-points): from 13 s (4 steps) to 25 s (6 steps) on 16 vCPUs (AMD EPYC), summing to 89 s.", "r²SCAN DFPT Γ-point phonons with their ground state, 3 runs (32 atoms, 3×3×3 k-mesh): 43 to 50 s each on 16 vCPUs (AMD EPYC), summing to 2.3 min.", "Together these used 61 vCPU-minutes."]}}